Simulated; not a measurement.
{"formula": "La8RuIr2Pt", "space_group": "P2/m", "property": "orbital make-up of the electronic states", "method": {"name": "r²SCAN, with Löwdin's projections of the states", "program": "our DFT code", "known_error": "In our tests on 61 crystals, our DFT code and VASP agreed within 0.05 eV on a centre and 1 point on a share nine times in ten, but another choice of orbitals often changes a share by 10 to 60% of itself, and typically moves a centre by 0.1 eV, or by 0.3 for an early metal's d and 0.7 for a metal's p."}, "notes": ["Our DFT code projects the states on free atoms' orbitals, made orthogonal by Löwdin's method, and our own script averages over energy, so counts and shares are approximate.", "A shell's centre is the mean energy of the middle 80% of its filled states, over all its element's atoms, and its marks are the means around their 10% and 90% points. Its count includes its share of the bonds, so a formally empty shell has one too.", "Energies are from the Fermi level, and states are counted down to −12 eV, or −17 for La 5d. A shell may have gaps between its marks, so its centre is a mean and needn't be a level. Weight in a distant band can pull a mark far out, and the centre too.", "Densities of states are of both spins, and are converged to about 5%, except beside narrow peaks and in dips. Those at the Fermi level are averaged over about 0.1 eV, so beside a steep edge they take in its tail.", "The rest of the states lies in shells that aren't named, such as most elements' outer s, or in no orbital, as between the atoms. Most metals' empty p shells aren't projected on, so their neighbours' counts and shares take in part of that weight.", "The d shell of La is wide enough to take in part of the neighbours' states, so its weight in the filled states and at the Fermi level can be too high.", "The f shell of La is empty in the free atom, so its count is mixed in from other states, and its weight in the filled states and at the Fermi level depends much on the projection.", "These states are calculated without spin–orbit coupling, which would split Ir 5d and Pt 5d."], "structure": {"cell": {"a": 6.812, "b": 8.64, "c": 6.865, "beta": 90.49}, "sites": [["La", "2m", 0.2823, 0, 0.6728], ["La", "2n", 0.2894, 0.5, 0.6663], ["La", "4o", 0.2165, 0.2406, 0.1713], ["Ru", "1a", 0, 0, 0], ["Ir", "2l", 0.5, 0.2496, 0.5], ["Pt", "1b", 0, 0.5, 0]], "relaxed_in": "r²SCAN", "starting_structure": "a calculated one from the Alexandria database"}, "values": {"filled_shells": {"La 5d": {"electrons_per_atom": 2.0, "centre_eV": -2.02, "lower_mark_eV": -3.9, "upper_mark_eV": -0.3}, "La 4f": {"electrons_per_atom": 0.2, "centre_eV": -2.24, "lower_mark_eV": -3.7, "upper_mark_eV": -0.3}, "Ru 4d": {"electrons_per_atom": 7.4, "centre_eV": -2.13, "lower_mark_eV": -2.8, "upper_mark_eV": -1.6}, "Ir 5d": {"electrons_per_atom": 8.0, "centre_eV": -2.97, "lower_mark_eV": -3.4, "upper_mark_eV": -2.3}, "Pt 5d": {"electrons_per_atom": 8.9, "centre_eV": -3.96, "lower_mark_eV": -4.2, "upper_mark_eV": -3.3}}, "states_at_the_fermi_level_per_eV_per_atom": 0.81, "mean_states_per_eV_per_atom_in_ranges_from_the_fermi_level": {"−1.5 to 0 eV": 0.65, "−0.3 to 0 eV": 0.72, "0 to 0.3 eV": 1.05, "0 to 1.5 eV": 1.44}, "shares_at_the_fermi_level_percent": {"La 5d": 71, "La 4f": 7, "Ir 5d": 2, "Ru 4d": 2, "Pt 5d": 1, "the rest": 18}, "states_at_the_fermi_level_per_eV_per_atom_of_its_element": {"La 5d": 0.87, "La 4f": 0.08, "Ru 4d": 0.16, "Ir 5d": 0.11, "Pt 5d": 0.071}}, "ground_state": {"method": "r²SCAN", "program": "our DFT code", "energy_above_hull_meV_per_atom": 27, "magnetic_order": "none"}, "notes_on_the_results": {"notes": ["Within 1.5 eV of the Fermi level the density of states, per eV and atom and averaged over about 0.1 eV, is highest (1.83) at +0.80 eV. Within 1.5 eV of the Fermi level it is lowest (0.34) at −0.60 eV."]}, "run_times": {"this_property": ["Our DFT code, r²SCAN single point with density of states (12 atoms, 100 k-points, 800-point k-mesh for the density of states): 87 s on 16 vCPUs (AMD EPYC)."]}}